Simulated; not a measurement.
{"molecule": "Ir(SiH3)(CO)2", "what": "The cross section and rate for the ionisation of dicarbonyl(silyl)iridium by electrons, with its polarisability, in the gas", "formula": "C2H3IrO2Si", "ligands": {"SiH3": "silyl", "CO": "carbonyl"}, "about": "Each species is calculated as one molecule in vacuum, in its lowest form found. Molecules are chosen to fill series, and some have never been made.", "series": ["The ions of M(SiH3)(CO)2, in the gas", "The ions of Ir(CO)2X, in the gas", "The ions of Ir(SiH3)(CO)ₙ, in the gas"], "method": {"structure": "The lowest form found of the neutral, a singlet, from starts that the learned potential OrbMol-v2 proposed. It was relaxed in ωB97X-D3(BJ), in PySCF.", "cross_section": "The binary-encounter-Bethe (BEB) model of Kim and Rudd (Phys. Rev. A 50, 3954), a formula with no fitted constant, on the binding and kinetic energies of Hartree–Fock orbitals from PySCF 2.15.1. Those are in def2-TZVP. The level with the largest share (94%) of the orbital that ωB97X-D3(BJ)'s ion lacks is moved to ωB97M-V's vertical ionisation energy, as is any that lies above that, and the others keep Hartree–Fock's energies, which are often too deep. The rates depend strongly on those levels, so they're rougher than the peak. It's the total over all the ions that a collision gives, but leaves out excitation followed by autoionisation. Orbitals of like energies are listed together. Atoms beyond Ne have that basis uncontracted, and SBKJC core potentials, after Huo and Kim (Chem. Phys. Lett. 319, 576). Ionisation from those cores is left out.", "on_G₀W₀'s_levels": "The same sum, on ωB97X-D3(BJ)'s orbitals in that basis, with their binding energies from PySCF's G₀W₀ (density-fitted, by analytic continuation), and with no level moved. Each estimates a band of the photoelectron spectrum, without spin–orbit coupling, though beyond about 20 eV a real band often breaks up into satellites. Levels that DFT puts deeper than 40 eV only keep DFT's energies, and are marked so. A level's make-up is Löwdin's, in the free atoms' orbitals.", "dipole_and_polarisability": "ωB97M-V without its VV10 term, in PySCF, with all electrons in x2c-TZVPPall and diffuse functions. The polarisability is the electronic part alone, from the dipole in small static fields."}, "checks_against_measurements": ["On 1 measured peak cross section of a transition metal's compound, BEB on Hartree–Fock's levels is off by 0.30 Å² (2.0%), but that is too few to judge. BEB on G₀W₀'s levels is off by 9.7%.", "The rates, and the cross sections away from the peak, aren't checked.", "On 23 measured first photoelectron bands of transition metals' compounds (mostly closed shells), G₀W₀ is off by a mean of 0.25 eV (2.6%) and at most 0.7 eV, which passes the limit of 5% that was set beforehand. Their deeper levels aren't checked.", "On 16 measured polarisabilities (of hydrides, halides, three metallocenes and OsO4), ωB97M-V is off by a mean of 0.31 Å³ (3.6%), which passes the limit of 6% that was set beforehand, as do its trends. It had no case like this one, so this counts as unchecked."], "vertical_ionisation_energy_eV": {"ωB97M-V": 8.34, "PBE0-D3(BJ)": 8.49, "r²SCAN-D4": 8.59, "B2GP-PLYP-D3(BJ)": 8.7, "CCSD(T)": 8.61}, "Hartree–Fock_orbitals_[binding_eV,kinetic_eV,electrons]": [[9.4, 44.7, 2, "moved to the ionisation energy"], [10.3, 51.8, 4], [11.3, 48.1, 2], [11.5, 35.0, 2], [13.0, 22.6, 2], [13.1, 17.8, 2], [17.2, 51.5, 2], [17.7, 51.6, 6], [18.0, 50.4, 2], [19.1, 22.2, 2], [19.9, 47.2, 2], [22.1, 70.3, 2], [22.9, 58.8, 2], [41.4, 77.7, 4], [66.0, 59.6, 6], [113.3, 45.5, 2], [310.1, 436.2, 4], [562.3, 794.4, 4]], "BEB_cross_section_Å²": {"10 eV": 0.277, "12 eV": 1.02, "15 eV": 2.82, "20 eV": 5.81, "30 eV": 10.6, "50 eV": 14.5, "70 eV": 15.4, "100 eV": 15.1, "200 eV": 12.3, "500 eV": 7.36, "1000 eV": 4.5}, "its_peak": {"eV": 77, "Å²": 15.4}, "BEB_rate_coefficient_for_Maxwellian_electrons_m³_per_s": {"kT = 2 eV": {"value": 5.5e-16, "with_the_methods'_highest_and_lowest_ionisation_energies": [4.9e-16, 5.5e-16]}, "kT = 3 eV": {"value": 3.9e-15, "with_the_methods'_highest_and_lowest_ionisation_energies": [3.6e-15, 3.9e-15]}, "kT = 5 eV": {"value": 2.3e-14, "with_the_methods'_highest_and_lowest_ionisation_energies": [2.2e-14, 2.3e-14]}, "kT = 10 eV": {"value": 1.1e-13, "with_the_methods'_highest_and_lowest_ionisation_energies": [1.1e-13, 1.1e-13]}}, "on_G₀W₀'s_levels": {"G₀W₀_levels_[binding_eV,kinetic_eV,electrons,make-up]": [[8.4, 47.2, 2, "73% Ir 5d"], [8.8, 51.7, 2, "87% Ir 5d"], [9.3, 52.9, 2, "68% Ir 5d"], [10.1, 48.7, 2, "68% Ir 5d"], [11.0, 33.8, 2, "45% Ir 5d, 31% Si 3p"], [12.3, 23.9, 2, "45% H 1s, 30% Si 3p"], [12.4, 17.2, 2, "50% H 1s, 38% Si 3p"], [15.1, 52.6, 2, "31% C 2s, 28% C 2p"], [16.1, 51.9, 8, "61% O 2p, 30% C 2p"], [17.1, 56.6, 2, "44% O 2p"], [17.8, 20.2, 2, "42% Si 3s, 32% H 1s"], [19.1, 70.2, 2, "52% O 2p, 21% C 2s"], [19.7, 52.6, 2, "30% C 2s"], [35.1, 78.9, 4, "57% O 2s"], [58.9, 60.4, 4, "99% Ir 5p", "DFT's"], [59.8, 59.9, 2, "97% Ir 5p", "DFT's"], [102.3, 46.7, 2, "96% Ir 5s", "DFT's"], [283.4, 435.4, 4, "99% C 1s", "DFT's"], [525.6, 793.7, 4, "100% O 1s", "DFT's"]], "BEB_cross_section_Å²": {"10 eV": 0.497, "12 eV": 1.6, "15 eV": 3.77, "20 eV": 7.52, "30 eV": 12.9, "50 eV": 17.0, "70 eV": 17.8, "100 eV": 17.3, "200 eV": 13.9, "500 eV": 8.25, "1000 eV": 5.03}, "its_peak": {"eV": 74, "Å²": 17.8}, "BEB_rate_coefficient_for_Maxwellian_electrons_m³_per_s": {"kT = 2 eV": 8e-16, "kT = 3 eV": 5.3e-15, "kT = 5 eV": 2.9e-14, "kT = 10 eV": 1.4e-13}, "agreement": "Its first level, at 8.38 eV, is 2% below ωB97M-V's vertical ionisation energy without its spin–orbit shift. Its peak is 15% above that on Hartree–Fock's levels, and its rate at kT = 3 eV is 38% above theirs."}, "in_ωB97M-V": {"dipole_moment_D": 1.93, "mean_polarisability_Å³": 14.9}, "atoms_in_ωB97X-D3(BJ)_Å": "Ir 0.000 0.000 0.000; Si 0.648 -1.207 -1.844; H -0.496 -1.658 -2.680; H 1.501 -0.315 -2.681; H 1.449 -2.412 -1.502; C -1.710 0.146 -0.825; O -2.747 0.071 -1.287; C 1.356 -0.936 0.955; O 2.070 -1.627 1.510", "run_times": ["ωB97X-D3(BJ) relaxations of a neutral species, with its vibrations, and its single points in four functionals and with spin–orbit coupling, and its ions at that structure, its Hartree–Fock orbitals and its dipole in small fields, in PySCF (9 atoms): 785 s on 8 vCPUs (AMD EPYC).", "ωB97X-D3(BJ) single points of a neutral and its cation, with the neutral's Hartree–Fock orbitals and G0W0 levels, in PySCF (9 atoms): 67 s on 8 vCPUs (Intel Xeon)."]}